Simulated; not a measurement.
{"formula": "Rb2CuCl4", "space_group": "Cmce", "property": "relaxed structure and ground state", "method": {"name": "MS2", "program": "VASP 6.6.1", "in_general": "The crystal is relaxed with density functional theory in VASP, a plane-wave PAW code, using MS2, a meta-GGA functional, with spin. DFT starts from a learned potential's guess (PET-MAD or PET-OMat) where that lies near the starting structure, and from the starting structure too where the guess goes far. A few collinear magnetic orders are tried wherever a moment survives, and the relaxation keeps the starting symmetry unless such an order lowers it. All this is at 0 K, for perfectly ordered crystals, without zero-point energy, spin–orbit coupling, a Hubbard U or long-range dispersion forces. VASP gives the energies, forces and stresses, and our own optimiser moves the atoms and the cell, with the stress corrected for the finite cutoff. In our tests, runs on one structure settled in states up to 0.17 eV per atom apart, and volumes were up to 8% too small."}, "structure": {"cell": {"a": 15.565, "b": 7.177, "c": 7.176}, "sites": [["Rb", "8d", 0.3618, 0, 0], ["Cu", "4a", 0, 0, 0], ["Cl", "8d", 0.151, 0, 0], ["Cl", "8f", 0, 0.2243, 0.2243]], "relaxed_in": "MS2", "starting_structure": "a measured one from the Crystallography Open Database", "before_relaxation": {"space_group": "Cmce", "cell": {"a": 15.534, "b": 7.197, "c": 7.187}, "sites": [["Rb", "8d", 0.3584, 0, 0], ["Cu", "4a", 0, 0, 0], ["Cl", "8d", 0.1496, 0, 0], ["Cl", "8f", 0, 0.234, 0.232]]}}, "values": {"volume_Å3_per_atom": 28.63, "density_g_per_cm3": 3.12, "formation_energy_eV_per_atom": -1.487, "band_gap_eV": 1.21, "least_direct_gap_eV": 1.63, "magnetic_order": "ferromagnetic", "net_spin_moment_μB_per_formula_unit": 1.0, "largest_atomic_spin_moment_μB": 0.63}, "measured": ["Measured at an unlisted temperature: a = 15.534 Å, b = 7.197 Å and c = 7.187 Å (Witteveen et al., Materials Research Bulletin 9, 345, 1974; COD 1528214). The relaxed volume is 0.2% smaller. In the measured cell, the relaxed fractional coordinates put every atom within 0.09 Å of its measured place."], "notes_on_the_results": {"notes": ["Relaxed Rb₂CuCl₄: space group Cmce, 14 atoms in the primitive cell, 28.63 Å³ per atom, 3.12 g/cm³", "Neighbours: Rb has 9 Cl (1 at 3.28, 4 at 3.34 and 4 at 3.59 Å). Cu has 6 Cl (2 at 2.28, 2 at 2.35 and 2 at 2.80 Å) [CuCl₆ octahedron, uneven bonds]. Cl1 has 1 Cu at 2.35 Å and 5 Rb (1 at 3.28 and 4 at 3.59 Å). Cl2 has 2 Cu at 2.28 and 2.80 Å (180° apart) and 4 Rb at 3.34 Å.", "Formation energy: −1.487 eV per atom, from bcc Rb (space group Im-3m), fcc Cu (space group Fm-3m) and Cl₂ molecules.", "Magnetism: undecided, since the lowest states are too close to rank with confidence. One has opposed spins and no net moment, and the results here are for another, which is ferromagnetic, with a net moment of 1.00 μB per formula unit (μ₀M = 0.058 T). The pairs that Cl bridges at over 140° are Cu–Cl–Cu at 5.07 Å (180°). The moments within atomic spheres, whose radii are about 0.4 of each atom's shortest bond and so grow with it, are Cu 0.63, Cl1 0.08, Cl2 0.07 μB.", "No state is clearly lower than this one, of those found from ten collinear starts. On the structure relaxed from parallel spins, rougher runs with fewer k-points give the states these energies in meV per Cu, by the share of Cu–Cu pairs that are opposed: none at 5.07 Å and all at 8.57 Å, −0.4; parallel, 0; 1/4 at 5.07 Å and 3/4 at 8.57 Å, +3.1; half at 5.07 Å and half at 8.57 Å, +7.1; all at 5.07 Å and all at 8.57 Å, +16.2. With the full k-points, and relaxed only where that promised a gain, the best other state lies 0.2 meV per Cu lower. That is within these runs' error, and here parallel spins are shown. In the rougher runs, an opposed order at +7.1 meV per Cu has a gap in MS2 that is 0.14 eV wider than parallel spins'. The list leaves out further states, from +7.2 up.", "Band gap (MS2): 1.21 eV, from the top of the valence bands at the zone-boundary point k = (1, 0, 0) in the majority spin to the bottom of the conduction bands at a point near k = (0, 0.51, 0) in the other. The least direct gap within one spin is 1.63 eV, at a point near k = (0.96, 0.4, 0.01). Here k is in the reciprocal axes of the conventional cell."]}, "run_times": {"this_calculation": ["VASP, MS2 single point, 7 runs (14 atoms, light settings): from 3.1 min (16 k-points) to 11 min (32 k-points, spin-polarised) on 4 vCPUs, summing to 51 min.", "VASP, MS2 single point, 10 runs (spin-polarised): from 6.8 min (14 atoms, 75 k-points) to 40 min (56 atoms, 8 k-points, light settings) on 16 vCPUs, summing to 2.4 h.", "The learned potential PET-OMat, finite-difference Hessian to precondition DFT's relaxation (14 atoms): 19 s on 4 vCPUs (Intel Xeon).", "VASP, MS2 relaxation (14 atoms, 36 k-points, spin-polarised, 7 steps): 39 min on 16 vCPUs (AMD EPYC).", "VASP, MS2 single point with band energies (14 atoms, 72 k-points, bands at 113 k-points, spin-polarised): 49 min on 16 vCPUs (AMD EPYC).", "Together these used 66 vCPU-hours."]}}